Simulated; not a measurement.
{"formula": "MnPdAu2", "space_group": "I-4m2", "property": "electric field gradients and quadrupole couplings", "method": {"name": "r²SCAN", "program": "our DFT code", "known_error": "These runs use our DFT code's usual PAW data, as the ground state did."}, "notes": ["The gradients are for atoms at rest. Vzz is the tensor's principal value of largest size. A coupling is the size of eQVzz/h, for the isotope's tabulated quadrupole moment Q (Stone, IAEA, INDC(NDS)-0833, 2021). A site's number counts its element's sites in the structure's order.", "Spin–orbit coupling is left out, which can move the gradients at and beside Au. In our tests it moved some heavy elements' by next to nothing, and Bi's in Bi₂Se₃ by over half.", "The gradients are those of the magnetic state, whose order, uneven filling of the orbitals or slight distortion can give a site a gradient or an asymmetry that the structure's symmetry forbids. Where it makes a site's atoms differ, the largest is given. An NQR line leaves out the hyperfine field of that order, which would split it.", "The remaining notes are on the crystal's structure and ground state.", "r²SCAN can give a metal moments that are too large, or that the real one lacks, and can choose the wrong order."], "caution": "Some of these results are doubtful; see the notes after them.", "values": {"sites": {"Mn": {"Vzz_1e21_V_per_m2": -1.18, "asymmetry": 0.0, "isotope": "55Mn", "quadrupole_coupling_size_MHz": 9.41, "highest_NQR_line_MHz": 2.82}, "Pd": {"Vzz_1e21_V_per_m2": 2.74, "asymmetry": 0.0, "isotope": "105Pd", "quadrupole_coupling_size_MHz": 43.7, "highest_NQR_line_MHz": 13.1}, "Au1": {"Vzz_1e21_V_per_m2": -13.9, "asymmetry": 0.0, "Vzz_axis": "along c", "isotope": "197Au", "quadrupole_coupling_size_MHz": 184, "highest_NQR_line_MHz": 92.2}, "Au2": {"Vzz_1e21_V_per_m2": 8.29, "asymmetry": 0.0, "Vzz_axis": "along c", "isotope": "197Au", "quadrupole_coupling_size_MHz": 110, "highest_NQR_line_MHz": 54.8}}}, "structure": {"cell": {"a": 4.01, "c": 8.043}, "sites": [["Mn", "2a", 0, 0, 0], ["Pd", "2c", 0, 0.5, 0.25], ["Au", "2b", 0, 0, 0.5], ["Au", "2d", 0, 0.5, 0.75]], "relaxed_in": "r²SCAN", "starting_structure": "a calculated one from the Open Quantum Materials Database"}, "ground_state": {"method": "r²SCAN", "program": "our DFT code", "energy_above_hull_meV_per_atom": 0, "magnetic_order": "ferromagnetic", "kind_of_order_is_decided_in_this_method": false}, "notes_on_the_results": {"notes": ["By Löwdin's projections in our DFT code, Au1's d orbitals hold 9.74 electrons, and dxy + dx²−y² − (dxz + dyz)/2 − dz² is −0.01, with z along the axis of Vzz; Au2's d orbitals hold 9.72 electrons, and dxy + dx²−y² − (dxz + dyz)/2 − dz² is +0.01, with z along the axis of Vzz. These counts move charge from anions to cations, so they compare only between sites with like neighbours, and to about 0.03 electron. A positive imbalance makes Vzz more positive, but uneven p orbitals, which aren't counted, often outweigh it.", "The gradient at Pd is what is left of large parts that cancel. In our repeats of gradients over 0.3 × 10²¹ V/m² that passed our other checks, our DFT code's and VASP's sizes differed by over a quarter at 3 of 36 sites of Pd.", "The gradient at Au1 and Au2 is less sure than the known error says. Those of linear gold(I) were 11 to 38% too small, and those of square-planar gold(III) up to 1.9 mm/s off, most of all where the measured one is near zero.", "At Mn and Pd, a coarser mesh of k-points may change the gradient by up to a quarter, or by 0.04 × 10²¹ V/m² where it is small.", "The remaining notes are on the crystal's structure and ground state.", "The magnetic order is undecided, since the lowest states are too close to rank with confidence."]}, "run_times": {"this_property": ["Our DFT code, r²SCAN single point with electric field gradients (4 atoms, 16,000 k-points, spin-polarised): 1.7 min on 16 vCPUs (Intel Xeon).", "Our DFT code, r²SCAN single point with electric field gradients on a coarser k-mesh as a check (4 atoms, 6,400 k-points, spin-polarised): 5.2 min on 4 vCPUs (Intel Xeon).", "Our DFT code, r²SCAN single point (4 atoms, 3,456 k-points, spin-polarised): 2.1 min on 4 vCPUs (AMD EPYC).", "Together these used 57 vCPU-minutes."]}}